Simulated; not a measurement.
{"formula": "Na2ZrBr6", "space_group": "R-3", "property": "spin–orbit splittings at the band edges", "method": {"name": "r²SCAN with spin–orbit coupling", "program": "dft", "known_error": "In our tests on 11 semiconductors with no atom heavier than tellurium, r²SCAN's split-off energies were typically 5% under the measured ones (in Carrier and Wei, arXiv:cond-mat/0403409), while its gaps are usually too narrow, and its spin splittings have had only one test against measurement (Sakano et al., arXiv:1205.3005)."}, "notes": ["The bands, and so the gap, were made self-consistent with spin–orbit coupling, with no atom moved.", "The crystal has an inversion, which with time reversal keeps every level twofold, so no band's spins are split.", "Coordinates of k are in the reciprocal axes of the conventional cell.", "The remaining notes are on the crystal's structure and ground state.", "The gap of a halide in r²SCAN+rVV10 is typically 25 to 35% too narrow, by our tests."], "caution": "Some of these results are doubtful; see the notes after them.", "values": {"r²SCAN_gap_without_the_coupling_eV": 3.12, "r²SCAN_gap_with_the_coupling_eV": 3.0, "valence_top_at": "Γ", "conduction_bottom_at": "zone-boundary point k = (0.5, 0, 0.5)", "valence_spin_splitting_meV": 0, "valence_spin_splitting_coefficient_α_eV_Å": 0, "conduction_spin_splitting_meV": 0, "conduction_spin_splitting_coefficient_α_eV_Å": 0}, "structure": {"cell": {"a": 7.1, "c": 18.47}, "sites": [["Na", "6c", 0, 0, 0.3263], ["Zr", "3a", 0, 0, 0], ["Br", "18f", 0.014, 0.309, 0.0834]], "relaxed_in": "r²SCAN+rVV10", "starting_structure": "a calculated one, made by putting other elements into a structure from the Materials Project or the Crystallography Open Database and relaxing it with the learned potential PET-OMat"}, "ground_state": {"method": "r²SCAN+rVV10", "program": "dft", "energy_above_hull_meV_per_atom": 0, "magnetic_order": "none"}, "notes_on_the_results": {"notes": ["Without the coupling, the valence edge at Γ has three levels within 284 meV. With it, the second pair of levels there lies 220 meV lower than the first, and the third 453 meV lower. The closest fit to one threefold level has a split-off energy of 280 meV. That doesn't count as a value, since without the coupling another level lies only 150 meV beyond them, and may be among those pairs.", "Without the coupling, the conduction edge isn't a threefold level that lies clear of the other bands, so it gets no split-off energy."]}, "run_times": {"this_property": ["r²SCAN single point, 2 runs (9 atoms): 7 s (50 k-points) and 12 s (162 k-points) on 4 vCPUs (Intel Xeon).", "r²SCAN single point with band energies, 2 runs (9 atoms, 50 k-points): 9 s (bands at 10 k-points) and 14 s (bands at 41 k-points) on 4 vCPUs (Intel Xeon).", "r²SCAN+SOC single point with band energies (9 atoms, 50 k-points, with a search for the band edges over many further k-points): 11 s on 16 vCPUs (Intel Xeon).", "Together these used 5.7 vCPU-minutes."]}}